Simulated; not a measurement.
{"material": "amorphous Y₀.₈Al₀.₂O₁.₅ on Si", "family": "amorphous insulators on silicon, germanium and other cubic channels", "design": {"channel": "Si", "host": "Y", "guest": "Al", "share": 0.2, "nitrogen": 0}, "what": "one periodic stack of amorphous Y₀.₈Al₀.₂O₁.₅ and Si(001), with two interfaces", "formula": "Al9Y37O85Si88", "method": "A stack is periodic, with two abrupt interfaces on Si(001), and has no native oxide, interlayer, hydrogen or fixed charge. The insulator has just enough extra anions to take the electrons of the faces' cut bonds. The insulator was melted and quenched between the faces by the learned potential PET-MAD, with every mass set to 25 u, under restraints that keep the channel whole, its back bonds free of anions, the anions apart and the film unpolarised. Then r²SCAN relaxed it for up to about eight steps at one k-point, with the channel's inner planes held, and lined up the two sides by the potentials at their atoms. The insulator's edges are medians over 6 cells of the glass alone, which PET-MAD quenched and r²SCAN relaxed. They are from PBE0 with 1/ε∞ of exact exchange, in one snapshot of PET-MAD's zero-point and 300 K vibrations. The channel's edges are HSE06's at r²SCAN's lattice, with the valence edge raised as spin–orbit coupling raises r²SCAN's. The code is our DFT code, but for the channel's lattice and spin–orbit shift and the glass's ε∞, which are VASP's.", "check_against_measurements": {"summary": "This method failed its check, against internal photoemission from one group on 12 channels and photoemission from seven groups on silicon. Between channels, a change in the insulator's conduction edge over the channel's valence edge was 0.68 eV off (root mean square), where 0.5 was allowed and predicting no change gives 0.70. A change of insulator was 0.69 eV off for electrons, against 0.64, and 0.87 for holes, against 0.92. Without silica, both were about twice as far off as predicting no change. Against internal photoemission, the conduction edges of insulators other than silica lay 0.5 eV too low on silicon, on average, and 0.5 eV too high on germanium. Barriers for holes were 0.7 eV too high on average, and Al₂O₃'s and HfO₂'s on silicon 0.9 to 2.3 eV too high. Nine of the alloy channels weren't compared, SiGe among them. The channel's gap, which the barrier for electrons subtracts, is unchecked, as are the density, the permittivity and the bonds.", "properties": {}}, "caveats": ["The potential feels no long-range field, and it sets where the ions near the interface end up, and so the interface's dipole. Melting eight pairs again in r²SCAN moved their mean barriers by up to 0.7 eV, and the standard errors leave that out.", "A stack has a gap if r²SCAN gives it over 0.3 eV at its one k-point. The others are averaged in, and the mean is unsound if they are the majority.", "By our own rule, a cell is partly crystallised if its cations' strongest Bragg peak is over half a perfect crystal's. Glassy ones have 0.15 to 0.4 of it, and some lie between.", "The hybrid's gaps of these glasses can miss those of real films by about 2 eV either way. Silica's is 9.9 eV against a measured 8.9 (Afanas'ev and Stesmans, 2000)."], "against_photoemission": "This very pair wasn't compared. In the check's Y₂O₃ on Si, the insulator's conduction edge over the channel's valence edge is 0.13 eV below the median of 2 series of measurements (whose values span 0.4 eV), and the barrier for holes is 0.14 eV below the median of 2 series of measurements (whose values span 0.8 eV). This design may miss by another amount.", "this_stack": {"electron_barrier_ev": 2.174, "hole_barrier_ev": 2.805, "r2scan_gap_at_one_k_point_ev": 1.245}, "mean_of_all_stacks": {"electron_barrier_ev": 2.044, "hole_barrier_ev": 2.935, "percent_with_a_gap": 80.0}, "partly_crystallised": false, "strongest_bragg_peak_of_the_cations": 0.195, "mean_atom_of_the_channel_faces": {"bonds_to_insulator_anions": 1.938, "bonds_to_insulator_cations": 0.0, "bonds_along_the_face": 0.125, "share_with_under_four_bonds": 0.0}, "largest_force_left_ev_angstrom": 0.108, "quench_ps": 13.8, "structure_from_learned_potential": {"lattice_angstrom": [[10.88, 0.0, 0.0], [0.0, 10.88, 0.0], [0.0, 0.0, 30.832]], "sites_fractional": [["Si", 0.0234, 0.0316, 0.4412], ["Si", 0.2295, 0.2546, 0.4353], ["Si", 0.0215, 0.5141, 0.4338], ["Si", 0.2359, 0.7309, 0.4404], ["Si", 0.512, 0.0333, 0.4437], ["Si", 0.7375, 0.2221, 0.4401], ["Si", 0.511, 0.503, 0.4448], ["Si", 0.7185, 0.7172, 0.4532], ["Si", 0.1226, 0.3795, 0.3882], ["Si", 0.3787, 0.1373, 0.3971], ["Si", 0.127, 0.8787, 0.4003], ["Si", 0.3799, 0.6218, 0.3987], ["Si", 0.6265, 0.3706, 0.3992], ["Si", 0.8735, 0.1169, 0.3949], ["Si", 0.6203, 0.8723, 0.4056], ["Si", 0.8662, 0.6304, 0.4018], ["Si", 0.9942, 0.2466, 0.3505], ["Si", 0.2526, 0.0024, 0.3546], ["Si", 0.9967, 0.7534, 0.3558], ["Si", 0.2563, 0.5053, 0.3509], ["Si", 0.5027, 0.2547, 0.3522], ["Si", 0.7441, 0.99, 0.3547], ["Si", 0.502, 0.752, 0.3554], ["Si", 0.7503, 0.5005, 0.3549], ["Si", 0.125, 0.125, 0.3088], ["Si", 0.375, 0.375, 0.3088], ["Si", 0.125, 0.625, 0.3088], ["Si", 0.375, 0.875, 0.3088], ["Si", 0.625, 0.125, 0.3088], ["Si", 0.875, 0.375, 0.3088], ["Si", 0.625, 0.625, 0.3088], ["Si", 0.875, 0.875, 0.3088], ["Si", 0.0, 0.0, 0.2647], ["Si", 0.25, 0.25, 0.2647], ["Si", 0.0, 0.5, 0.2647], ["Si", 0.25, 0.75, 0.2647], ["Si", 0.5, 0.0, 0.2647], ["Si", 0.75, 0.25, 0.2647], ["Si", 0.5, 0.5, 0.2647], ["Si", 0.75, 0.75, 0.2647], ["Si", 0.125, 0.375, 0.2205], ["Si", 0.375, 0.125, 0.2205], ["Si", 0.125, 0.875, 0.2205], ["Si", 0.375, 0.625, 0.2205], ["Si", 0.625, 0.375, 0.2205], ["Si", 0.875, 0.125, 0.2205], ["Si", 0.625, 0.875, 0.2205], ["Si", 0.875, 0.625, 0.2205], ["Si", 0.0, 0.25, 0.1764], ["Si", 0.25, 0.0, 0.1764], ["Si", 0.0, 0.75, 0.1764], ["Si", 0.25, 0.5, 0.1764], ["Si", 0.5, 0.25, 0.1764], ["Si", 0.75, 0.0, 0.1764], ["Si", 0.5, 0.75, 0.1764], ["Si", 0.75, 0.5, 0.1764], ["Si", 0.125, 0.125, 0.1323], ["Si", 0.375, 0.375, 0.1323], ["Si", 0.125, 0.625, 0.1323], ["Si", 0.375, 0.875, 0.1323], ["Si", 0.625, 0.125, 0.1323], ["Si", 0.875, 0.375, 0.1323], ["Si", 0.625, 0.625, 0.1323], ["Si", 0.875, 0.875, 0.1323], ["Si", 0.0063, 0.9933, 0.0918], ["Si", 0.253, 0.2474, 0.0902], ["Si", 0.0041, 0.4967, 0.0872], ["Si", 0.2541, 0.7479, 0.0859], ["Si", 0.5, 0.0016, 0.0871], ["Si", 0.7485, 0.2519, 0.0861], ["Si", 0.4978, 0.5011, 0.0852], ["Si", 0.7556, 0.7436, 0.0858], ["Si", 0.1296, 0.3653, 0.0454], ["Si", 0.3662, 0.1228, 0.0434], ["Si", 0.1331, 0.8833, 0.0446], ["Si", 0.3715, 0.6241, 0.0372], ["Si", 0.6173, 0.3702, 0.0386], ["Si", 0.885, 0.118, 0.0501], ["Si", 0.6332, 0.8811, 0.0444], ["Si", 0.8952, 0.6213, 0.0379], ["Si", 0.0347, 0.2046, 0.0067], ["Si", 0.202, 0.0484, 0.0002], ["Si", 0.0046, 0.7738, 0.9993], ["Si", 0.2607, 0.4645, 0.9962], ["Si", 0.4681, 0.2587, 0.9976], ["Si", 0.7944, 0.9775, 0.0034], ["Si", 0.5256, 0.7451, 0.9995], ["Si", 0.6963, 0.5105, 0.9858], ["O", 0.813, 0.4717, 0.7838], ["O", 0.2547, 0.0466, 0.6544], ["O", 0.0295, 0.4514, 0.7214], ["O", 0.7743, 0.0491, 0.5593], ["O", 0.8119, 0.2874, 0.6501], ["O", 0.4304, 0.9993, 0.4859], ["Al", 0.3808, 0.0815, 0.5328], ["O", 0.3492, 0.7483, 0.6324], ["O", 0.5112, 0.7961, 0.9499], ["O", 0.7442, 0.8279, 0.8943], ["Y", 0.4967, 0.8024, 0.6765], ["O", 0.2367, 0.141, 0.5496], ["O", 0.1502, 0.8436, 0.5805], ["O", 0.7432, 0.7418, 0.5048], ["O", 0.5713, 0.9632, 0.8021], ["O", 0.3738, 0.3699, 0.9816], ["O", 0.2638, 0.7581, 0.4908], ["Y", 0.5042, 0.3471, 0.7458], ["O", 0.0603, 0.6683, 0.7514], ["Al", 0.0159, 0.6062, 0.6975], ["O", 0.6435, 0.6836, 0.6855], ["O", 0.0023, 0.9555, 0.7536], ["O", 0.2283, 0.3193, 0.483], ["O", 0.4606, 0.5097, 0.7847], ["Y", 0.5714, 0.9956, 0.9273], ["O", 0.1198, 0.3801, 0.8003], ["O", 0.2835, 0.1928, 0.8509], ["Y", 0.4582, 0.0726, 0.6353], ["O", 0.9611, 0.2464, 0.9625], ["Y", 0.9862, 0.4215, 0.9226], ["O", 0.9561, 0.2347, 0.7497], ["Al", 0.0926, 0.3248, 0.748], ["O", 0.6336, 0.448, 0.7049], ["O", 0.5211, 0.1941, 0.9535], ["Y", 0.1203, 0.8295, 0.7945], ["Y", 0.2977, 0.0422, 0.7312], ["O", 0.6393, 0.9096, 0.6332], ["O", 0.6165, 0.1717, 0.613], ["O", 0.9513, 0.7835, 0.6817], ["O", 0.2394, 0.0194, 0.951], ["Y", 0.6471, 0.8831, 0.5627], ["O", 0.7534, 0.0481, 0.9597], ["Y", 0.878, 0.1352, 0.908], ["O", 0.6659, 0.4944, 0.9339], ["O", 0.4625, 0.7404, 0.7453], ["O", 0.004, 0.2855, 0.5696], ["Y", 0.1077, 0.6207, 0.5197], ["O", 0.7482, 0.6099, 0.5828], ["Y", 0.5987, 0.3586, 0.638], ["Y", 0.3377, 0.3642, 0.5424], ["Al", 0.2998, 0.3219, 0.6794], ["O", 0.4477, 0.2547, 0.6751], ["O", 0.9824, 0.043, 0.4915], ["Al", 0.3676, 0.5527, 0.8279], ["O", 0.0002, 0.9995, 0.8856], ["O", 0.8874, 0.5454, 0.665], ["Y", 0.2793, 0.6444, 0.7331], ["O", 0.9372, 0.7656, 0.8253], ["Y", 0.1367, 0.1665, 0.6099], ["O", 0.892, 0.8711, 0.9852], ["Y", 0.3362, 0.7921, 0.5588], ["Y", 0.15, 0.8512, 0.6522], ["Y", 0.9835, 0.9339, 0.5529], ["Y", 0.7533, 0.8736, 0.8219], ["Y", 0.6336, 0.6328, 0.755], ["O", 0.0667, 0.289, 0.8838], ["O", 0.6207, 0.7153, 0.8256], ["Al", 0.8618, 0.6936, 0.5474], ["O", 0.0628, 0.7287, 0.9537], ["Y", 0.9849, 0.5578, 0.8055], ["O", 0.8186, 0.022, 0.7077], ["Y", 0.8824, 0.4312, 0.5993], ["Y", 0.4294, 0.8221, 0.8178], ["Y", 0.8276, 0.3832, 0.7125], ["Y", 0.789, 0.714, 0.6426], ["Y", 0.6691, 0.2073, 0.5394], ["O", 0.6181, 0.6033, 0.4598], ["O", 0.845, 0.5293, 0.9951], ["O", 0.766, 0.8075, 0.7531], ["O", 0.8074, 0.2651, 0.4843], ["Y", 0.6256, 0.0535, 0.7435], ["O", 0.1218, 0.1487, 0.4429], ["O", 0.9926, 0.0308, 0.6203], ["O", 0.3408, 0.4712, 0.6971], ["O", 0.1299, 0.6188, 0.4445], ["Y", 0.215, 0.0138, 0.8818], ["O", 0.4663, 0.4544, 0.4922], ["Al", 0.8875, 0.8704, 0.7237], ["O", 0.447, 0.1585, 0.7633], ["O", 0.2101, 0.2461, 0.7196], ["Y", 0.5909, 0.5504, 0.5455], ["O", 0.469, 0.2151, 0.5359], ["O", 0.6643, 0.1169, 0.8824], ["O", 0.001, 0.4588, 0.4824], ["O", 0.1514, 0.6376, 0.6685], ["O", 0.2376, 0.3404, 0.6269], ["O", 0.4694, 0.4591, 0.5947], ["O", 0.1796, 0.4975, 0.9537], ["O", 0.8401, 0.8225, 0.5833], ["Y", 0.2144, 0.6359, 0.8999], ["O", 0.9721, 0.5805, 0.5667], ["Y", 0.7977, 0.0816, 0.633], ["O", 0.1645, 0.815, 0.8707], ["Y", 0.0139, 0.2598, 0.5025], ["O", 0.6879, 0.2449, 0.7479], ["O", 0.2785, 0.9617, 0.8008], ["O", 0.9772, 0.7665, 0.5137], ["O", 0.2668, 0.6689, 0.8043], ["O", 0.2363, 0.8462, 0.7192], ["Y", 0.7697, 0.2828, 0.812], ["Al", 0.9063, 0.0856, 0.7539], ["Al", 0.1901, 0.3251, 0.8497], ["O", 0.5775, 0.3077, 0.8337], ["O", 0.6281, 0.1262, 0.4604], ["O", 0.705, 0.3797, 0.5693], ["O", 0.5218, 0.7298, 0.555], ["O", 0.4374, 0.9739, 0.5712], ["O", 0.6383, 0.6448, 0.9953], ["O", 0.8148, 0.3235, 0.8853], ["Y", 0.963, 0.8037, 0.8948], ["O", 0.4279, 0.9663, 0.8775], ["O", 0.8085, 0.0758, 0.799], ["Y", 0.2941, 0.55, 0.6275], ["O", 0.2775, 0.46, 0.8617], ["Y", 0.6085, 0.6801, 0.8964], ["O", 0.4798, 0.9915, 0.6995], ["Y", 0.466, 0.1261, 0.832], ["Y", 0.6194, 0.3098, 0.9018], ["O", 0.0256, 0.5759, 0.8783], ["O", 0.4178, 0.6549, 0.8712], ["O", 0.2649, 0.5617, 0.5578]]}, "structure_after_r2scan": {"lattice_angstrom": [[10.88, 0.0, 0.0], [0.0, 10.88, 0.0], [0.0, 0.0, 30.832]], "sites_fractional": [["Si", 0.024, 0.0317, 0.4406], ["Si", 0.2301, 0.2542, 0.4354], ["Si", 0.0218, 0.5145, 0.4341], ["Si", 0.2364, 0.7297, 0.4402], ["Si", 0.514, 0.0326, 0.4433], ["Si", 0.7383, 0.2218, 0.4398], ["Si", 0.5131, 0.5022, 0.4447], ["Si", 0.7187, 0.7174, 0.4527], ["Si", 0.1229, 0.3793, 0.3884], ["Si", 0.3794, 0.1367, 0.3974], ["Si", 0.1281, 0.8781, 0.4002], ["Si", 0.3806, 0.6205, 0.399], ["Si", 0.6271, 0.3702, 0.3992], ["Si", 0.8739, 0.1168, 0.3946], ["Si", 0.6206, 0.8714, 0.4056], ["Si", 0.8665, 0.6304, 0.4018], ["Si", 0.9948, 0.2466, 0.3505], ["Si", 0.2526, 0.0029, 0.3544], ["Si", 0.9975, 0.753, 0.3555], ["Si", 0.2561, 0.5053, 0.3509], ["Si", 0.5029, 0.2543, 0.3521], ["Si", 0.744, 0.9901, 0.3544], ["Si", 0.5019, 0.7511, 0.3551], ["Si", 0.7503, 0.5007, 0.3547], ["Si", 0.125, 0.125, 0.3088], ["Si", 0.375, 0.375, 0.3088], ["Si", 0.125, 0.625, 0.3088], ["Si", 0.375, 0.875, 0.3088], ["Si", 0.625, 0.125, 0.3088], ["Si", 0.875, 0.375, 0.3088], ["Si", 0.625, 0.625, 0.3088], ["Si", 0.875, 0.875, 0.3088], ["Si", 0.0, 0.0, 0.2647], ["Si", 0.25, 0.25, 0.2647], ["Si", 0.0, 0.5, 0.2647], ["Si", 0.25, 0.75, 0.2647], ["Si", 0.5, 0.0, 0.2647], ["Si", 0.75, 0.25, 0.2647], ["Si", 0.5, 0.5, 0.2647], ["Si", 0.75, 0.75, 0.2647], ["Si", 0.125, 0.375, 0.2205], ["Si", 0.375, 0.125, 0.2205], ["Si", 0.125, 0.875, 0.2205], ["Si", 0.375, 0.625, 0.2205], ["Si", 0.625, 0.375, 0.2205], ["Si", 0.875, 0.125, 0.2205], ["Si", 0.625, 0.875, 0.2205], ["Si", 0.875, 0.625, 0.2205], ["Si", 0.0, 0.25, 0.1764], ["Si", 0.25, 0.0, 0.1764], ["Si", 0.0, 0.75, 0.1764], ["Si", 0.25, 0.5, 0.1764], ["Si", 0.5, 0.25, 0.1764], ["Si", 0.75, 0.0, 0.1764], ["Si", 0.5, 0.75, 0.1764], ["Si", 0.75, 0.5, 0.1764], ["Si", 0.125, 0.125, 0.1323], ["Si", 0.375, 0.375, 0.1323], ["Si", 0.125, 0.625, 0.1323], ["Si", 0.375, 0.875, 0.1323], ["Si", 0.625, 0.125, 0.1323], ["Si", 0.875, 0.375, 0.1323], ["Si", 0.625, 0.625, 0.1323], ["Si", 0.875, 0.875, 0.1323], ["Si", 0.0043, 0.9959, 0.0907], ["Si", 0.2494, 0.2497, 0.0901], ["Si", 0.0018, 0.496, 0.0872], ["Si", 0.2515, 0.7512, 0.086], ["Si", 0.499, 0.002, 0.088], ["Si", 0.7494, 0.2522, 0.0859], ["Si", 0.4959, 0.5042, 0.0857], ["Si", 0.7556, 0.7399, 0.0867], ["Si", 0.1198, 0.3607, 0.0443], ["Si", 0.3683, 0.1268, 0.0448], ["Si", 0.134, 0.8874, 0.0432], ["Si", 0.366, 0.6256, 0.0378], ["Si", 0.6187, 0.3767, 0.0402], ["Si", 0.8798, 0.1161, 0.0475], ["Si", 0.6275, 0.8736, 0.0473], ["Si", 0.8948, 0.6234, 0.0385], ["Si", 0.0354, 0.1938, 0.0034], ["Si", 0.2139, 0.0493, 0.9989], ["Si", 0.0011, 0.7775, 0.9995], ["Si", 0.2509, 0.4676, 0.9981], ["Si", 0.4658, 0.2722, 0.001], ["Si", 0.7792, 0.9685, 0.0049], ["Si", 0.5208, 0.7441, 0.0002], ["Si", 0.6959, 0.5113, 0.9853], ["O", 0.8308, 0.4576, 0.7857], ["O", 0.2593, 0.0399, 0.6536], ["O", 0.0366, 0.4376, 0.7161], ["O", 0.778, 0.046, 0.5597], ["O", 0.8175, 0.2834, 0.6507], ["O", 0.4363, 0.9977, 0.4865], ["Al", 0.3878, 0.0798, 0.5334], ["O", 0.3483, 0.7465, 0.6316], ["O", 0.501, 0.8044, 0.952], ["O", 0.7611, 0.8123, 0.8915], ["Y", 0.498, 0.799, 0.6746], ["O", 0.2448, 0.1385, 0.5511], ["O", 0.1514, 0.8362, 0.5791], ["O", 0.7443, 0.744, 0.5043], ["O", 0.5734, 0.9532, 0.8026], ["O", 0.3679, 0.3784, 0.9852], ["O", 0.2657, 0.7572, 0.4906], ["Y", 0.5163, 0.3363, 0.7502], ["O", 0.0644, 0.6551, 0.7497], ["Al", 0.0192, 0.5962, 0.6961], ["O", 0.6369, 0.6711, 0.682], ["O", 0.0017, 0.9481, 0.7539], ["O", 0.2307, 0.3175, 0.4834], ["O", 0.465, 0.506, 0.785], ["Y", 0.5131, 0.0109, 0.9355], ["O", 0.1444, 0.3824, 0.7953], ["O", 0.2897, 0.1889, 0.8521], ["Y", 0.4619, 0.0721, 0.6353], ["O", 0.9649, 0.2245, 0.9572], ["Y", 0.9836, 0.4038, 0.919], ["O", 0.9649, 0.2277, 0.7532], ["Al", 0.1009, 0.3181, 0.746], ["O", 0.6401, 0.4422, 0.7086], ["O", 0.5142, 0.214, 0.9555], ["Y", 0.1235, 0.8229, 0.7918], ["Y", 0.3025, 0.0363, 0.7306], ["O", 0.6448, 0.9042, 0.6332], ["O", 0.6219, 0.17, 0.6139], ["O", 0.9533, 0.781, 0.6808], ["O", 0.274, 0.0239, 0.9508], ["Y", 0.6506, 0.8795, 0.5621], ["O", 0.7186, 0.0293, 0.9619], ["Y", 0.8462, 0.1034, 0.911], ["O", 0.6742, 0.487, 0.9332], ["O", 0.4623, 0.7376, 0.7435], ["O", 0.0066, 0.2816, 0.5695], ["Y", 0.1105, 0.621, 0.5205], ["O", 0.751, 0.6078, 0.5823], ["Y", 0.6038, 0.3571, 0.6395], ["Y", 0.3398, 0.3601, 0.5429], ["Al", 0.308, 0.3193, 0.6792], ["O", 0.455, 0.2515, 0.676], ["O", 0.9827, 0.0409, 0.4911], ["Al", 0.3725, 0.5505, 0.8282], ["O", 0.9963, 0.9931, 0.8899], ["O", 0.8857, 0.5425, 0.6658], ["Y", 0.281, 0.6376, 0.7322], ["O", 0.9434, 0.7557, 0.8223], ["Y", 0.1413, 0.1629, 0.6104], ["O", 0.8851, 0.8717, 0.9858], ["Y", 0.3398, 0.7915, 0.5582], ["Y", 0.1514, 0.8455, 0.6512], ["Y", 0.985, 0.9314, 0.5524], ["Y", 0.7567, 0.8576, 0.8201], ["Y", 0.6278, 0.6274, 0.7525], ["O", 0.0666, 0.2976, 0.8744], ["O", 0.6193, 0.709, 0.8259], ["Al", 0.8637, 0.6907, 0.5474], ["O", 0.063, 0.7333, 0.9545], ["Y", 0.9971, 0.5502, 0.8064], ["O", 0.8228, 0.02, 0.7079], ["Y", 0.8864, 0.4283, 0.5998], ["Y", 0.4286, 0.8165, 0.8186], ["Y", 0.8335, 0.3751, 0.7135], ["Y", 0.7892, 0.7122, 0.6426], ["Y", 0.6739, 0.2057, 0.5403], ["O", 0.6202, 0.6024, 0.4599], ["O", 0.8427, 0.5349, 0.996], ["O", 0.7626, 0.8034, 0.7496], ["O", 0.8072, 0.2655, 0.4842], ["Y", 0.6296, 0.0434, 0.744], ["O", 0.1225, 0.1485, 0.4433], ["O", 0.9972, 0.0261, 0.6198], ["O", 0.345, 0.47, 0.6957], ["O", 0.1306, 0.6183, 0.4449], ["Y", 0.2094, 0.0102, 0.8804], ["O", 0.4697, 0.4518, 0.4921], ["Al", 0.8886, 0.8673, 0.7224], ["O", 0.4537, 0.1483, 0.7634], ["O", 0.2169, 0.2378, 0.7176], ["Y", 0.5927, 0.5463, 0.546], ["O", 0.4751, 0.2134, 0.5369], ["O", 0.6268, 0.1099, 0.887], ["O", 0.0005, 0.4591, 0.4826], ["O", 0.1525, 0.6327, 0.6669], ["O", 0.2463, 0.3347, 0.6262], ["O", 0.474, 0.4551, 0.5954], ["O", 0.1734, 0.494, 0.954], ["O", 0.843, 0.8194, 0.5832], ["Y", 0.2155, 0.6305, 0.9008], ["O", 0.9747, 0.5785, 0.5672], ["Y", 0.8022, 0.0778, 0.633], ["O", 0.1671, 0.81, 0.8696], ["Y", 0.013, 0.2603, 0.5021], ["O", 0.6992, 0.234, 0.7481], ["O", 0.2765, 0.959, 0.8005], ["O", 0.9772, 0.7633, 0.5132], ["O", 0.2704, 0.6633, 0.8036], ["O", 0.2347, 0.841, 0.7195], ["Y", 0.784, 0.2738, 0.8126], ["Al", 0.9087, 0.0798, 0.7551], ["Al", 0.2015, 0.3238, 0.8461], ["O", 0.5854, 0.2992, 0.8296], ["O", 0.6297, 0.1254, 0.4598], ["O", 0.709, 0.3773, 0.5709], ["O", 0.5245, 0.7262, 0.5559], ["O", 0.4438, 0.971, 0.5714], ["O", 0.6327, 0.6464, 0.9889], ["O", 0.8092, 0.2956, 0.8867], ["Y", 0.967, 0.7913, 0.8931], ["O", 0.4161, 0.9559, 0.8768], ["O", 0.8116, 0.0652, 0.8007], ["Y", 0.2982, 0.5467, 0.6267], ["O", 0.2848, 0.4569, 0.8622], ["Y", 0.6103, 0.6854, 0.8991], ["O", 0.484, 0.9873, 0.6987], ["Y", 0.4712, 0.1145, 0.8328], ["Y", 0.6121, 0.3089, 0.8995], ["O", 0.0268, 0.5723, 0.8792], ["O", 0.4201, 0.6522, 0.8721], ["O", 0.2685, 0.5567, 0.5574]]}, "definitions": "The barrier for holes is the channel's valence edge less the insulator's, and that for electrons is the insulator's conduction edge less the channel's. By our own rule, the glass's valence edge passes over one filled level for every 20 anions, which in oxides usually puts it 0.2 to 0.7 eV under the highest, and with nitrogen can put it further. Its conduction edge passes over up to as many empty levels that are spread over fewer than ten atoms.", "run_times": ["r²SCAN and HSE06 on the channel's crystal in our DFT code (8 atoms): 26 s on 16 vCPUs (Intel Xeon).", "melt, quench and vibrations of the glass with PET-MAD, 6 runs (100 atoms): 1,628 to 1,835 s each on 4 vCPUs (AMD EPYC, Intel Xeon).", "r²SCAN relaxation of the glass in our DFT code, 6 runs (100 atoms): 88 to 340 s each on 16 vCPUs (AMD EPYC, Intel Xeon).", "levels of the glass in our DFT code, once with HSE06 and twice with dielectric-dependent PBE0, 6 runs (100 atoms): 212 to 380 s each on 16 vCPUs (AMD EPYC, Intel Xeon).", "melt and quench of the insulator on the channel with PET-MAD, 10 runs (219 atoms): 498 to 783 s each on 16 vCPUs (Intel Xeon).", "r²SCAN relaxation of the stack in our DFT code, 10 runs (219 atoms): 92 to 165 s each on 16 vCPUs (AMD EPYC, Intel Xeon)."]}